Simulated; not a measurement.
{"formula": "ZrNbP", "space_group": "Pnma", "property": "surface energy and work function", "of": {"face": "(1 0 0)", "termination": "P, with Nb at 0.70 Å beneath it as cut"}, "method": {"name": "r²SCAN on a slab", "program": "dft", "known_error": "In our r²SCAN tests, work functions were 0.2 eV too low on average and up to 0.7 (37 faces of 16 crystals), and five elements' mean surface energies within 21% of measurement; compounds' are untested."}, "notes": ["The surface stress is rough: in our test on one face of a metal, it went from 0.8 to 1.9 N/m with the mesh and the thickness.", "The cut parts a slightly buckled plane of atoms, and a face that ends in the whole plane can have very different values.", "The cut breaks 20.2 Zr–Nb (3.01 to 3.33 Å), 20.2 Zr–P (2.72 to 3.01 Å), 6.7 Nb–P (2.62 Å) and 6.7 Zr–Zr (3.70 Å) bonds per nm², for the two new faces together.", "The slab is bare and stoichiometric. A learned potential (PET-OMat) chose its cut and starting positions, from which r²SCAN relaxed it. A reconstruction may have been missed, and no other thickness was tried."], "values": {"surface_energy_J_per_m2": 2.24, "work_function_eV": 4.36, "tensile_surface_stress_averaged_over_directions_N_per_m": 2.2, "outer_atoms_move_out_from_slab_middle_A": {"P": -0.13}}, "structure": {"cell": {"a": 6.893, "b": 3.577, "c": 8.32}, "sites": [["Zr", "4c", 0.0357, 0.25, 0.1687], ["Nb", "4c", 0.1383, 0.25, 0.5597], ["P", "4c", 0.2605, 0.25, 0.858]], "relaxed_in": "r²SCAN", "starting_structure": "a measured one from the Crystallography Open Database", "slab": {"atoms": 24, "thickness_A": 13.8, "surface_cell": {"a": 3.58, "b": 8.32, "gamma": 90.0}}}, "ground_state": {"method": "r²SCAN", "program": "dft", "energy_above_hull_meV_per_atom": 0, "magnetic_order": "none"}, "run_times": {"this_property": ["The learned potential PET-OMat, first guess at the structure, which DFT may not use (12 atoms): 11 s on 4 vCPUs (AMD EPYC).", "The learned potential PET-OMat, screening and relaxations of candidate slabs, 3 runs (at most 112 atoms): from 32 s (1 face) to 4.0 min (14 faces) on 16 vCPUs (AMD EPYC), summing to 5.2 min.", "r²SCAN relaxation in a fixed cell, 3 runs (cell with vacuum): from 54 s (24 atoms, 55 k-points, 6 steps) to 68 s (60 atoms, 20 k-points, 6 steps) on 16 vCPUs (AMD EPYC), summing to 3.0 min.", "r²SCAN single point, 6 runs: from 16 s (12 atoms, 1,024 k-points) to 69 s (60 atoms, 42 k-points, cell with vacuum) on 16 vCPUs (AMD EPYC), summing to 3.9 min.", "Together these used 3.2 vCPU-hours.", "These runs were for 3 cuts of its faces together."]}}